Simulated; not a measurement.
{"formula": "Sc4Ru2Zn", "space_group": "R-3m", "property": "electric field gradients and quadrupole couplings", "method": {"name": "r²SCAN", "program": "dft", "known_error": "In our tests on 74 crystals, 83 quadrupole couplings of various elements lay typically 10% from the measured ones, and within 25% four times in five, though small ones can be far off."}, "notes": ["The gradients are for atoms at rest. Vzz is the tensor's principal value of largest size. A coupling is the size of eQVzz/h, for the isotope's tabulated quadrupole moment Q (Stone, IAEA, INDC(NDS)-0833, 2021). A site's number counts its element's sites in the structure's order."], "caution": "Some of these results are doubtful; see the notes after them.", "values": {"sites": {"Sc1": {"Vzz_1e21_V_per_m2": -1.81, "asymmetry": 0.0, "Vzz_axis": "along c (along its bonds to Ru and Zn)", "isotope": "45Sc", "quadrupole_coupling_size_MHz": 9.65, "highest_NQR_line_MHz": 2.07}, "Sc2": {"Vzz_1e21_V_per_m2": 1.64, "asymmetry": 0.0, "Vzz_axis": "along c (towards a neighbouring Ru)", "isotope": "45Sc", "quadrupole_coupling_size_MHz": 8.7, "highest_NQR_line_MHz": 1.86}, "Ru": {"Vzz_1e21_V_per_m2": 1.83, "asymmetry": 0.0, "isotope": "101Ru", "quadrupole_coupling_size_MHz": 20.3, "highest_NQR_line_MHz": 6.1}, "Zn": {"Vzz_1e21_V_per_m2": -0.14, "asymmetry": 0.0, "isotope": "67Zn", "quadrupole_coupling_size_MHz": 0.418, "highest_NQR_line_MHz": 0.125}}}, "structure": {"cell": {"a": 4.576, "c": 21.715}, "sites": [["Sc", "6c", 0, 0, 0.1303], ["Sc", "6c", 0, 0, 0.3821], ["Ru", "6c", 0, 0, 0.2546], ["Zn", "3a", 0, 0, 0]], "relaxed_in": "r²SCAN", "starting_structure": "a calculated one from the Alexandria database"}, "ground_state": {"method": "r²SCAN", "program": "dft", "energy_above_hull_meV_per_atom": 108, "magnetic_order": "none"}, "notes_on_the_results": {"notes": ["At Ru and Zn, a coarser mesh of k-points may change the gradient by up to a quarter, or by 0.04 × 10²¹ V/m² where it is small."]}, "run_times": {"this_property": ["r²SCAN single point with electric field gradients (7 atoms, 2,916 k-points): 13 s on 16 vCPUs (AMD EPYC).", "r²SCAN single point with electric field gradients (7 atoms, 1,372 k-points): 16 s on 4 vCPUs (AMD EPYC).", "Together these used 4.5 vCPU-minutes."]}}